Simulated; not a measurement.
{"molecule": "MoOCl3", "what": "The cross section and rate for the ionisation of trichlorooxomolybdenum by electrons, with its polarisability, in the gas", "formula": "Cl3MoO", "about": "Each species is calculated as one molecule in vacuum, in its lowest form found. Molecules are chosen to fill series, and some have never been made.", "series": ["The ions of MOCl3, in the gas", "The ions of Mo(O)X3, in the gas", "The ions of MoOClₙ, in the gas"], "method": {"structure": "The lowest form found of the neutral, a doublet, from starts that the learned potential OrbMol-v2 proposed. It was relaxed in ωB97X-D3(BJ), in PySCF.", "cross_section": "The binary-encounter-Bethe (BEB) model of Kim and Rudd (Phys. Rev. A 50, 3954), a formula with no fitted constant, on the binding and kinetic energies of Hartree–Fock orbitals from PySCF 2.15.1. Those are in def2-TZVP. The level with the largest share (86%) of the orbital that ωB97X-D3(BJ)'s ion lacks is moved to ωB97M-V's vertical ionisation energy, as is any that lies above that, and the others keep Hartree–Fock's energies, which are often too deep. The rates depend strongly on those levels, so they're rougher than the peak. It's the total over all the ions that a collision gives, but leaves out excitation followed by autoionisation. Orbitals of like energies are listed together. Atoms beyond Ne have that basis uncontracted, and SBKJC core potentials, after Huo and Kim (Chem. Phys. Lett. 319, 576). Ionisation from those cores is left out.", "on_G₀W₀'s_levels": "The same sum, on ωB97X-D3(BJ)'s orbitals in that basis, with their binding energies from PySCF's G₀W₀ (density-fitted, by analytic continuation), and with no level moved. Each estimates a band of the photoelectron spectrum, without spin–orbit coupling, though beyond about 20 eV a real band often breaks up into satellites. Levels that DFT puts deeper than 40 eV only keep DFT's energies, and are marked so. A level's make-up is Löwdin's, in the free atoms' orbitals. Each spin has levels of its own, which only roughly stand for the ion's multiplets.", "dipole_and_polarisability": "ωB97M-V without its VV10 term, in PySCF, with all electrons in x2c-TZVPPall and diffuse functions. The polarisability is the electronic part alone, from the dipole in small static fields."}, "checks_against_measurements": ["On 1 measured peak cross section of a transition metal's compound, BEB on Hartree–Fock's levels is off by 0.30 Å² (2.0%), but that is too few to judge. BEB on G₀W₀'s levels is off by 9.7%.", "The rates, and the cross sections away from the peak, aren't checked.", "On 23 measured first photoelectron bands of transition metals' compounds (mostly closed shells), G₀W₀ is off by a mean of 0.25 eV (2.6%) and at most 0.7 eV, which passes the limit of 5% that was set beforehand. Their deeper levels aren't checked.", "On 16 measured polarisabilities (of hydrides, halides, three metallocenes and OsO4), ωB97M-V is off by a mean of 0.31 Å³ (3.6%), which passes the limit of 6% that was set beforehand, as do its trends. It had no case like this one, so this counts as unchecked."], "vertical_ionisation_energy_eV": {"ωB97M-V": 9.19, "PBE0-D3(BJ)": 8.99, "r²SCAN-D4": 8.67, "B2GP-PLYP-D3(BJ)": 8.61, "CCSD(T)": 8.86}, "Hartree–Fock_orbitals_[binding_eV,kinetic_eV,electrons]": [[11.5, 45.1, 1, "moved to the ionisation energy"], [12.6, 24.3, 1], [12.9, 29.4, 1], [13.0, 25.1, 2], [13.4, 26.3, 2], [13.8, 26.9, 2], [14.1, 24.8, 3], [14.3, 31.0, 1], [14.8, 31.6, 1], [14.9, 27.5, 2], [15.5, 27.6, 2], [16.6, 44.2, 1], [17.0, 41.0, 1], [17.4, 51.0, 3], [17.6, 62.7, 2], [30.0, 16.1, 5], [30.3, 15.7, 1], [34.9, 82.7, 1], [36.0, 84.9, 1], [53.9, 50.6, 2], [56.5, 50.3, 3], [57.2, 49.7, 1], [86.2, 33.2, 1], [88.0, 33.0, 1], [562.3, 794.6, 2]], "BEB_cross_section_Å²": {"10 eV": 0.0521, "12 eV": 0.186, "15 eV": 1.01, "20 eV": 4.12, "30 eV": 8.58, "50 eV": 12.4, "70 eV": 13.4, "100 eV": 13.2, "200 eV": 10.7, "500 eV": 6.34, "1000 eV": 3.86}, "its_peak": {"eV": 78, "Å²": 13.4}, "BEB_rate_coefficient_for_Maxwellian_electrons_m³_per_s": {"kT = 2 eV": {"value": 1.8e-16, "with_the_methods'_highest_and_lowest_ionisation_energies": [1.8e-16, 2.2e-16]}, "kT = 3 eV": {"value": 1.8e-15, "with_the_methods'_highest_and_lowest_ionisation_energies": [1.8e-15, 1.9e-15]}, "kT = 5 eV": {"value": 1.4e-14, "with_the_methods'_highest_and_lowest_ionisation_energies": [1.4e-14, 1.5e-14]}, "kT = 10 eV": {"value": 8.3e-14, "with_the_methods'_highest_and_lowest_ionisation_energies": [8.3e-14, 8.5e-14]}}, "on_G₀W₀'s_levels": {"G₀W₀_levels_[binding_eV,kinetic_eV,electrons,make-up]": [[9.2, 50.4, 1, "47% Mo 4d, 47% Cl 3p"], [11.8, 24.8, 1, "99% Cl 3p"], [12.0, 28.5, 2, "91% Cl 3p"], [12.1, 24.9, 1, "99% Cl 3p"], [12.3, 28.2, 2, "90% Cl 3p"], [12.8, 28.9, 3, "85% Cl 3p"], [13.1, 29.3, 3, "81% Cl 3p"], [13.7, 28.5, 2, "75% Cl 3p"], [14.0, 28.4, 2, "76% Cl 3p"], [14.2, 29.9, 1, "71% Cl 3p, 20% Mo 4d"], [14.2, 33.8, 1, "49% Cl 3p, 48% Mo 4d"], [15.2, 49.3, 4, "48% O 2p, 34% Mo 4d"], [15.2, 59.9, 2, "52% O 2p, 29% Mo 4d"], [25.3, 16.2, 6, "91% Cl 3s"], [29.2, 85.3, 2, "80% O 2s"], [48.2, 50.3, 2, "98% Mo 4p", "DFT's"], [49.6, 50.0, 4, "95% Mo 4p", "DFT's"], [76.2, 33.2, 2, "97% Mo 4s", "DFT's"], [525.4, 793.8, 2, "100% O 1s", "DFT's"]], "BEB_cross_section_Å²": {"10 eV": 0.0492, "12 eV": 0.185, "15 eV": 1.81, "20 eV": 5.66, "30 eV": 10.7, "50 eV": 14.8, "70 eV": 15.7, "100 eV": 15.3, "200 eV": 12.2, "500 eV": 7.18, "1000 eV": 4.36}, "its_peak": {"eV": 74, "Å²": 15.7}, "BEB_rate_coefficient_for_Maxwellian_electrons_m³_per_s": {"kT = 2 eV": 2.6e-16, "kT = 3 eV": 2.6e-15, "kT = 5 eV": 1.9e-14, "kT = 10 eV": 1.1e-13}, "agreement": "Its first level, at 9.17 eV, is within 1% of ωB97M-V's vertical ionisation energy. Its peak is 17% above that on Hartree–Fock's levels, and its rate at kT = 3 eV is 45% above theirs."}, "in_ωB97M-V": {"dipole_moment_D": 0.87, "mean_polarisability_Å³": 12.9}, "atoms_in_ωB97X-D3(BJ)_Å": "Mo 0.000 0.000 0.000; O -0.156 -1.286 -1.003; Cl -1.935 0.843 0.761; Cl 0.909 -0.866 1.855; Cl 1.509 1.537 -0.628", "run_times": ["ωB97X-D3(BJ) relaxations of a neutral species, with its vibrations, and its single points in four functionals and with spin–orbit coupling, and its ions at that structure, its Hartree–Fock orbitals and its dipole in small fields, in PySCF (5 atoms): 1,090 s on 4 vCPUs (AMD EPYC).", "ωB97X-D3(BJ) single points of a neutral and its cation, with the neutral's Hartree–Fock orbitals and G0W0 levels, in PySCF (5 atoms): 131 s on 4 vCPUs (Intel Xeon)."]}